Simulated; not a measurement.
{"material": "amorphous Si₀.₉Sc₀.₁O₁.₉₅ on InAlAs₂", "family": "amorphous insulators on silicon, germanium and other cubic channels", "design": {"channel": "InAlAs2", "host": "Si", "guest": "Sc", "share": 0.1, "nitrogen": 0}, "what": "one cell of amorphous Si₀.₉Sc₀.₁O₁.₉₅", "formula": "Sc4O76Si35", "method": "Quenched from the melt with the learned potential PET-MAD, which also gave the vibrations, and relaxed with its cell in r²SCAN (our DFT code). The gap with vibrations is from one snapshot, so its difference from the gap at rest is noisy. A gap is at Γ. It passes over one filled level for every 20 anions, and up to as many empty ones that are spread over fewer than ten atoms. The optical permittivity is from r²SCAN in VASP.", "check_against_measurements": {"summary": "This method failed its check, against internal photoemission from one group on 12 channels and photoemission from seven groups on silicon. Between channels, a change in the insulator's conduction edge over the channel's valence edge was 0.68 eV off (root mean square), where 0.5 was allowed and predicting no change gives 0.70. A change of insulator was 0.69 eV off for electrons, against 0.64, and 0.87 for holes, against 0.92. Without silica, both were about twice as far off as predicting no change. Against internal photoemission, the conduction edges of insulators other than silica lay 0.5 eV too low on silicon, on average, and 0.5 eV too high on germanium. Barriers for holes were 0.7 eV too high on average, and Al₂O₃'s and HfO₂'s on silicon 0.9 to 2.3 eV too high. Nine of the alloy channels weren't compared, SiGe among them. The channel's gap, which the barrier for electrons subtracts, is unchecked, as are the density, the permittivity and the bonds.", "properties": {}}, "caveats": ["By our own rule, a cell is partly crystallised if its cations' strongest Bragg peak is over half a perfect crystal's. Glassy ones have 0.15 to 0.4 of it, and some lie between.", "The hybrid's gaps of these glasses can miss those of real films by about 2 eV either way. Silica's is 9.9 eV against a measured 8.9 (Afanas'ev and Stesmans, 2000)."], "quench_ps": 13.8, "partly_crystallised": false, "density_g_cm3": 2.183, "optical_permittivity_zz": 2.136, "gap_ev": {"r2scan": 5.804, "hse06": 7.571, "dielectric_dependent_pbe0": 9.561, "dielectric_dependent_pbe0_with_vibrations": 9.28}, "cations": {"Sc": {"anions_around": 4.5, "median_bond_angstrom": 1.963}, "Si": {"anions_around": 4.0, "median_bond_angstrom": 1.619}}, "largest_force_left_ev_angstrom": 0.034, "structure_from_learned_potential": {"lattice_angstrom": [[12.159, 0.0, 0.0], [0.0, 12.159, 0.0], [0.0, 0.0, 12.159]], "sites_fractional": [["O", 0.0411, 0.85, 0.845], ["O", 0.9848, 0.2384, 0.7264], ["O", 0.6072, 0.5717, 0.8811], ["O", 0.1027, 0.1608, 0.8878], ["Si", 0.328, 0.988, 0.0919], ["Si", 0.5916, 0.0536, 0.5656], ["Si", 0.5471, 0.4625, 0.6345], ["Si", 0.2492, 0.4948, 0.464], ["O", 0.304, 0.3412, 0.2274], ["O", 0.8069, 0.6959, 0.8427], ["O", 0.0099, 0.0902, 0.2327], ["Si", 0.5744, 0.9825, 0.1432], ["O", 0.2608, 0.7982, 0.4789], ["O", 0.7451, 0.4094, 0.9057], ["Si", 0.6269, 0.442, 0.8607], ["Si", 0.7207, 0.1547, 0.0665], ["Si", 0.3476, 0.7088, 0.5223], ["O", 0.6206, 0.5522, 0.5717], ["O", 0.808, 0.5536, 0.2178], ["Si", 0.0018, 0.3539, 0.7907], ["O", 0.5332, 0.0271, 0.4447], ["Si", 0.7697, 0.1341, 0.4394], ["O", 0.4571, 0.9429, 0.0982], ["Si", 0.539, 0.6812, 0.9079], ["O", 0.1969, 0.3031, 0.0358], ["O", 0.4396, 0.6539, 0.9928], ["Si", 0.3066, 0.2826, 0.3458], ["O", 0.6231, 0.2469, 0.0752], ["O", 0.4444, 0.5216, 0.6931], ["O", 0.4927, 0.3728, 0.5537], ["O", 0.6508, 0.8835, 0.1911], ["O", 0.8255, 0.6195, 0.6305], ["O", 0.791, 0.7738, 0.0571], ["Si", 0.8608, 0.3581, 0.4403], ["O", 0.4698, 0.754, 0.5314], ["O", 0.559, 0.9702, 0.6579], ["O", 0.9971, 0.4484, 0.2291], ["O", 0.2949, 0.995, 0.5684], ["O", 0.8324, 0.0516, 0.3575], ["Si", 0.184, 0.2662, 0.9083], ["Si", 0.5446, 0.1252, 0.3557], ["Si", 0.2858, 0.0968, 0.6522], ["O", 0.4406, 0.2208, 0.3945], ["Si", 0.029, 0.4981, 0.3502], ["O", 0.3131, 0.3804, 0.4339], ["O", 0.1984, 0.4851, 0.5839], ["O", 0.1571, 0.1124, 0.6861], ["O", 0.6241, 0.7816, 0.9274], ["Si", 0.3783, 0.6218, 0.7455], ["O", 0.8007, 0.1465, 0.1712], ["Si", 0.3199, 0.5888, 0.9822], ["Si", 0.5196, 0.2647, 0.9937], ["O", 0.7874, 0.433, 0.5215], ["O", 0.532, 0.3787, 0.9276], ["O", 0.9604, 0.6141, 0.359], ["O", 0.6843, 0.768, 0.6801], ["O", 0.3371, 0.595, 0.4544], ["O", 0.4693, 0.7124, 0.7929], ["Si", 0.7612, 0.7883, 0.9287], ["Sc", 0.1564, 0.0611, 0.2975], ["O", 0.3337, 0.2097, 0.5937], ["Si", 0.8303, 0.3321, 0.9699], ["O", 0.9866, 0.4611, 0.7205], ["Si", 0.7497, 0.5594, 0.5378], ["O", 0.8237, 0.9016, 0.8863], ["O", 0.8173, 0.3626, 0.3131], ["O", 0.7552, 0.6246, 0.4225], ["O", 0.6543, 0.0396, 0.0504], ["Si", 0.3753, 0.1271, 0.8765], ["O", 0.1342, 0.9628, 0.4254], ["O", 0.6203, 0.4093, 0.7321], ["O", 0.3082, 0.6813, 0.6518], ["Si", 0.7781, 0.8413, 0.1726], ["Si", 0.926, 0.9057, 0.798], ["O", 0.7234, 0.0654, 0.5441], ["O", 0.5415, 0.0786, 0.2336], ["Sc", 0.1347, 0.5257, 0.7224], ["O", 0.1357, 0.3656, 0.8289], ["O", 0.2146, 0.6561, 0.0179], ["O", 0.9459, 0.3478, 0.9105], ["O", 0.8397, 0.374, 0.0949], ["Si", 0.8043, 0.7252, 0.7089], ["Si", 0.1335, 0.7997, 0.7467], ["Si", 0.8348, 0.64, 0.3174], ["Sc", 0.1706, 0.8029, 0.9707], ["Si", 0.1999, 0.9085, 0.5239], ["Si", 0.0515, 0.1296, 0.7656], ["O", 0.6596, 0.1881, 0.379], ["O", 0.9635, 0.03, 0.7686], ["O", 0.1314, 0.8736, 0.636], ["O", 0.9844, 0.4089, 0.4406], ["Si", 0.3077, 0.3506, 0.0951], ["O", 0.2878, 0.0554, 0.1968], ["O", 0.5006, 0.1642, 0.9066], ["Si", 0.8647, 0.4323, 0.2093], ["O", 0.8503, 0.232, 0.4791], ["O", 0.545, 0.1766, 0.5909], ["O", 0.324, 0.057, 0.9753], ["O", 0.8146, 0.7615, 0.2715], ["O", 0.3286, 0.474, 0.0493], ["Sc", 0.5383, 0.8146, 0.6614], ["O", 0.8637, 0.9422, 0.1705], ["O", 0.8913, 0.828, 0.6946], ["O", 0.1578, 0.5152, 0.3679], ["O", 0.7952, 0.2025, 0.9656], ["Si", 0.8836, 0.0594, 0.233], ["O", 0.3053, 0.2411, 0.8615], ["O", 0.2164, 0.1942, 0.3672], ["Si", 0.4482, 0.2499, 0.5401], ["O", 0.2455, 0.8864, 0.076], ["O", 0.2397, 0.8114, 0.8259], ["O", 0.4116, 0.2736, 0.0681], ["O", 0.3614, 0.0672, 0.7589], ["O", 0.3045, 0.5687, 0.8444], ["O", 0.0924, 0.6768, 0.7293]]}, "structure_after_r2scan": {"lattice_angstrom": [[12.143, -0.192, -0.09], [-0.192, 12.399, 0.081], [-0.09, 0.081, 12.024]], "sites_fractional": [["O", 0.0406, 0.8424, 0.8413], ["O", 0.9888, 0.2298, 0.7218], ["O", 0.6098, 0.5737, 0.8781], ["O", 0.1055, 0.1567, 0.8863], ["Si", 0.3259, 0.9867, 0.0925], ["Si", 0.5975, 0.0602, 0.5754], ["Si", 0.542, 0.4629, 0.6331], ["Si", 0.2497, 0.497, 0.4596], ["O", 0.3049, 0.3425, 0.2283], ["O", 0.8075, 0.6978, 0.8465], ["O", 0.0113, 0.0909, 0.2341], ["Si", 0.5712, 0.9826, 0.1485], ["O", 0.2588, 0.7971, 0.4752], ["O", 0.7524, 0.4172, 0.897], ["Si", 0.6296, 0.4465, 0.863], ["Si", 0.7168, 0.1588, 0.0716], ["Si", 0.3445, 0.7101, 0.5205], ["O", 0.6198, 0.5466, 0.5658], ["O", 0.8079, 0.5584, 0.2101], ["Si", 0.0023, 0.3436, 0.7864], ["O", 0.5328, 0.0346, 0.4553], ["Si", 0.7728, 0.1415, 0.4414], ["O", 0.4533, 0.9421, 0.1014], ["Si", 0.5405, 0.678, 0.9043], ["O", 0.1979, 0.2981, 0.0349], ["O", 0.4435, 0.6479, 0.9912], ["Si", 0.3076, 0.2861, 0.3489], ["O", 0.6204, 0.2453, 0.0905], ["O", 0.4399, 0.5244, 0.6836], ["O", 0.4892, 0.369, 0.5562], ["O", 0.6461, 0.8836, 0.1942], ["O", 0.8217, 0.6179, 0.6344], ["O", 0.7877, 0.7813, 0.0598], ["Si", 0.8604, 0.3658, 0.4397], ["O", 0.4661, 0.7594, 0.5353], ["O", 0.5697, 0.9732, 0.6673], ["O", 0.9945, 0.4561, 0.2237], ["O", 0.2959, 0.9868, 0.575], ["O", 0.833, 0.0595, 0.3618], ["Si", 0.186, 0.263, 0.906], ["Si", 0.5445, 0.1273, 0.3602], ["Si", 0.2879, 0.0904, 0.6534], ["O", 0.4441, 0.2226, 0.3977], ["Si", 0.0296, 0.5066, 0.3445], ["O", 0.3114, 0.3851, 0.4328], ["O", 0.1959, 0.4857, 0.579], ["O", 0.1598, 0.1064, 0.6841], ["O", 0.6243, 0.7804, 0.9232], ["Si", 0.3762, 0.619, 0.7402], ["O", 0.8062, 0.1506, 0.1706], ["Si", 0.3218, 0.5843, 0.9802], ["Si", 0.522, 0.2691, 0.0023], ["O", 0.7882, 0.4321, 0.5255], ["O", 0.5423, 0.384, 0.9414], ["O", 0.9645, 0.6205, 0.3501], ["O", 0.6801, 0.7605, 0.6811], ["O", 0.3379, 0.5984, 0.4523], ["O", 0.4687, 0.7086, 0.7889], ["Si", 0.7614, 0.7899, 0.9285], ["Sc", 0.1578, 0.0624, 0.2994], ["O", 0.3371, 0.2007, 0.5916], ["Si", 0.8281, 0.3347, 0.9653], ["O", 0.9851, 0.4487, 0.7144], ["Si", 0.7502, 0.5552, 0.538], ["O", 0.8265, 0.8999, 0.883], ["O", 0.8132, 0.3729, 0.3117], ["O", 0.761, 0.6171, 0.4199], ["O", 0.6507, 0.0435, 0.0566], ["Si", 0.3778, 0.1323, 0.8794], ["O", 0.1356, 0.9608, 0.4249], ["O", 0.6105, 0.4117, 0.7356], ["O", 0.3017, 0.6781, 0.6491], ["Si", 0.7728, 0.8447, 0.1766], ["Si", 0.928, 0.9008, 0.7941], ["O", 0.7283, 0.0758, 0.5501], ["O", 0.5398, 0.0737, 0.2409], ["Sc", 0.13, 0.5225, 0.7168], ["O", 0.136, 0.3602, 0.8266], ["O", 0.2204, 0.651, 0.0175], ["O", 0.9447, 0.3366, 0.9062], ["O", 0.8373, 0.3784, 0.0907], ["Si", 0.801, 0.7224, 0.7098], ["Si", 0.13, 0.7909, 0.744], ["Si", 0.8362, 0.6412, 0.3125], ["Sc", 0.171, 0.7928, 0.9692], ["Si", 0.2002, 0.9031, 0.523], ["Si", 0.0549, 0.1243, 0.7626], ["O", 0.6614, 0.1908, 0.3798], ["O", 0.9683, 0.023, 0.7649], ["O", 0.1277, 0.8632, 0.6315], ["O", 0.9834, 0.4209, 0.4385], ["Si", 0.3085, 0.3494, 0.0947], ["O", 0.2861, 0.0482, 0.1996], ["O", 0.5029, 0.1745, 0.9102], ["Si", 0.8615, 0.4392, 0.2045], ["O", 0.8549, 0.2405, 0.4762], ["O", 0.5511, 0.1796, 0.6011], ["O", 0.3268, 0.0632, 0.9801], ["O", 0.8103, 0.7618, 0.2729], ["O", 0.3287, 0.4703, 0.046], ["Sc", 0.5403, 0.8198, 0.664], ["O", 0.8567, 0.9471, 0.1786], ["O", 0.8879, 0.8253, 0.6906], ["O", 0.1597, 0.5201, 0.3605], ["O", 0.7799, 0.2104, 0.9638], ["Si", 0.8834, 0.0634, 0.2363], ["O", 0.3071, 0.2416, 0.8596], ["O", 0.2203, 0.1941, 0.3699], ["Si", 0.4532, 0.2452, 0.5445], ["O", 0.2418, 0.8873, 0.0684], ["O", 0.2382, 0.8039, 0.8232], ["O", 0.4115, 0.2757, 0.0715], ["O", 0.3646, 0.069, 0.7632], ["O", 0.3044, 0.5646, 0.8413], ["O", 0.086, 0.6692, 0.731]]}, "run_times": ["r²SCAN and HSE06 on the channel's crystal in our DFT code (8 atoms): 322 s on 16 vCPUs (Intel Xeon).", "melt, quench and vibrations of the glass with PET-MAD, 6 runs (115 atoms): 929 to 3,135 s each on 4 vCPUs (AMD EPYC, Intel Xeon).", "r²SCAN relaxation of the glass in our DFT code, 6 runs (115 atoms): 183 to 496 s each on 16 vCPUs (AMD EPYC, Intel Xeon).", "levels of the glass in our DFT code, once with HSE06 and twice with dielectric-dependent PBE0, 6 runs (115 atoms): 244 to 432 s each on 16 vCPUs (AMD EPYC, Intel Xeon).", "melt and quench of the insulator on the channel with PET-MAD, 10 runs (262 atoms): 617 to 1,680 s each on 16 vCPUs (AMD EPYC, Intel Xeon).", "r²SCAN relaxation of the stack in our DFT code, 10 runs (262 atoms): 230 to 549 s each on 16 vCPUs (AMD EPYC, Intel Xeon)."]}